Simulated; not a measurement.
{"formula": "Ag7Au5", "space_group": "Pmm2", "property": "Bader charges", "method": {"name": "r²SCAN, with Bader's analysis of the density", "program": "our DFT code", "known_error": "In our tests on over 100 crystals, our DFT code's and VASP's mean charges of an element differed by 0.01 e in the median, and by about 0.3 e at most, in perchlorates, where our DFT code's match a calculation with all the electrons."}, "notes": ["Sites are numbered by element in the order of the structure's list, and are given only where an element's atoms differ by 0.05 e or more.", "A Bader charge is not an oxidation state: in a salt it's usually smaller, and in an alloy it also counts how the atoms share the space.", "Our own script averages the atoms' charges, and gives any maximum of the density on a bond between two like atoms of a non-metal or metalloid to those atoms.", "Electrons between the atoms, as in an electride, count as an atom's unless the density has a maximum there.", "The values leave out spin–orbit coupling."], "values": {"mean_charges_e": {"Ag": 0.13, "Au": -0.18}, "charges_of_unlike_sites_e": {"Ag1": 0.17, "Ag2": 0.11, "Ag3": 0.17, "Ag4": 0.13, "Ag5": 0.09, "Au1": -0.18, "Au2": -0.15, "Au3": -0.2}, "mean_basin_volumes_Å3": {"Ag": 16.4, "Au": 18.7}}, "structure": {"cell": {"a": 2.9, "b": 8.716, "c": 8.24}, "sites": [["Ag", "1a", 0, 0, 0], ["Ag", "1a", 0, 0, 0.4961], ["Ag", "1d", 0.5, 0.5, 0.2456], ["Ag", "2g", 0, 0.3346, 0.4986], ["Ag", "2h", 0.5, 0.1634, 0.7467], ["Au", "1d", 0.5, 0.5, 0.7459], ["Au", "2g", 0, 0.3306, 0.9955], ["Au", "2h", 0.5, 0.1697, 0.25]], "relaxed_in": "r²SCAN", "starting_structure": "a calculated one from the Alexandria database"}, "ground_state": {"method": "r²SCAN", "program": "our DFT code", "energy_above_hull_meV_per_atom": 23, "magnetic_order": "none"}, "run_times": {"this_property": ["Our DFT code, r²SCAN single point with Bader charges (12 atoms, 384 k-points): 2.0 min on 4 vCPUs (Intel Xeon)."]}}